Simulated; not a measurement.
{"formula": "AcAg3Sc4O12", "space_group": "Im-3", "property": "electric field gradients and quadrupole couplings", "method": {"name": "r²SCAN", "program": "dft", "known_error": "In our tests on 74 crystals, 83 quadrupole couplings of various elements lay typically 10% from the measured ones, and within 25% four times in five, though small ones can be far off."}, "notes": ["The gradients are for atoms at rest. Vzz is the tensor's principal value of largest size. A coupling is the size of eQVzz/h, for the isotope's tabulated quadrupole moment Q (Stone, IAEA, INDC(NDS)-0833, 2021).", "The values leave out spin–orbit coupling.", "The remaining notes are on the crystal's structure and ground state.", "In our tests on oxides and fluorides of Cu or Ag that is beyond divalent, the gap in r²SCAN was typically 45 to 65% narrower than HSE06's, which may itself be too wide."], "caution": "Some of these results are doubtful; see the notes after them.", "values": {"sites": {"Ag": {"Vzz_1e21_V_per_m2": -8.38, "asymmetry": 0.83}, "Sc": {"Vzz_1e21_V_per_m2": -0.55, "asymmetry": 0.0, "Vzz_axis": "along ⟨111⟩", "isotope": "45Sc", "quadrupole_coupling_size_MHz": 2.9, "highest_NQR_line_MHz": 0.622}, "Ac": {"Vzz_1e21_V_per_m2": 0.0}, "O": {"Vzz_1e21_V_per_m2": 11.2, "asymmetry": 0.14, "isotope": "17O", "quadrupole_coupling_size_MHz": 6.96, "highest_NQR_line_MHz": 2.08}}}, "structure": {"cell": {"a": 7.869}, "sites": [["Ag", "6b", 0, 0.5, 0.5], ["Sc", "8c", 0.25, 0.25, 0.25], ["Ac", "2a", 0, 0, 0], ["O", "24g", 0, 0.1692, 0.3048]], "relaxed_in": "r²SCAN", "starting_structure": "a calculated one from the Alexandria database"}, "ground_state": {"method": "r²SCAN", "program": "dft", "energy_above_hull_meV_per_atom": 20, "magnetic_order": "none"}, "notes_on_the_results": {"notes": ["Among the atoms of Sc, Vzz lies along 4 different directions.", "Where the asymmetry is near 1, Vzz's sign and axis say little."]}, "run_times": {"this_property": ["r²SCAN single point with electric field gradients (20 atoms, 6×6×6 k-mesh): 7 s on 4 vCPUs (AMD EPYC)."]}}